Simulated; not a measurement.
{"formula": "SrNbF7", "space_group": "P2_1/m", "property": "vacancy", "of": {"defect": "Sr vacancy", "charge": 0}, "method": {"name": "r²SCAN supercell, relaxed in a fixed cell", "program": "dft", "known_error": "In 25 pure metals the vacancy's energy was 0.3 eV from the measured one on average and up to 1.1 eV off, and five vacancies other than O's in compounds with a gap were 0.2 to 1.1 eV too low; no alloy or metallic compound was checked, and of magnetic compounds only two oxides, whose O vacancies were 0.3 and 0.9 eV too high."}, "notes": ["It is in a supercell of 108 atoms that repeats every 11.2 Å.", "In the compound the chemical potential of Sr is at most its element's, and wherever it is lower, the vacancy costs less by as much.", "Only the neutral defect was calculated, though in a crystal with a gap a charged one may cost less.", "The remaining notes are on the crystal's structure and ground state.", "The gap of a halide in r²SCAN is typically 25 to 35% too narrow, by our tests."], "caution": "Some of these results are doubtful; see the notes after them.", "values": {"formation_energy_with_its_atom_put_in_its_element_eV": 15.54, "the_same_with_no_atom_moved_eV": 16.13, "element_as": "fcc Sr (space group Fm-3m, ferromagnetic in r²SCAN, unlike the real metal; the moments lower that metal by about 8 meV per Sr atom)", "change_of_net_moment_muB": 0.0}, "structure": {"cell": {"a": 4.872, "b": 7.216, "c": 6.716, "beta": 94.32}, "sites": [["Sr", "2e", 0.0312, 0.25, 0.3193], ["Nb", "2e", 0.4642, 0.25, 0.783], ["F", "2e", 0.1667, 0.25, 0.9546], ["F", "2e", 0.5812, 0.25, 0.5055], ["F", "2e", 0.6491, 0.25, 0.0525], ["F", "4f", 0.1908, 0.0756, 0.6418], ["F", "4f", 0.325, 0.5267, 0.2153]], "relaxed_in": "r²SCAN", "starting_structure": "a calculated one from the Open Quantum Materials Database"}, "ground_state": {"method": "r²SCAN", "program": "dft", "energy_above_hull_meV_per_atom": 0, "magnetic_order": "none"}, "notes_on_the_results": {"notes": ["Those differ slightly, which adds to the error of any difference between the runs, and can by itself fail a check.", "Relaxing moves the nearest atoms: 10 F by between 0.28 Å inwards and 0.56 Å outwards. The distances that shorten by 0.4 Å or more, to under 3.6 Å, are 1 F–Sr from 4.13 to 3.15 Å, 1 F–F from 2.46 to 1.93 Å, 1 F–F from 3.23 to 2.66 Å, 1 F–F from 3.72 to 2.76 Å, 1 F–F from 3.64 to 3.06 Å, 2 F–F from 3.97 to 3.26 Å and 1 more, which may include new bonds. One further F atom moves by 1.1 Å.", "The crystal's gap in r²SCAN is 5.35 eV, and the vacancy leaves 1.0 empty states in it, about 1.1 eV above the valence band, and 2.0 empty states in it, about 5.0 eV above the valence band, and 1.0 holes in the valence band or near it. Further empty levels lie down to about 0.3 eV under the conduction band. Electrons or holes crowd the band of so small a cell, and an estimate of that, 0.02 eV, has been taken off the energy.", "Many real oxides, nitrides and halides trap a hole on one or two anions beside a cation's vacancy, and a functional without exact exchange tends to spread it. So such a vacancy's empty levels may lie much deeper in the gap, and nothing here shows that it is a shallow acceptor.", "A learned potential (PET-OMat) gave DFT its first guess. It also pushed the atoms around this vacancy to look for other minima, and the lowest that it reached in that way led DFT to the form that counts. Such a search can miss a still lower one. Four further starting structures for DFT had a new bond between two of the vacancy's anions. Those gave no clearly lower form. Also relaxed: the same site from its first guess, 0.14 eV higher (its largest move is F's 0.20 Å)."]}, "run_times": {"this_property": ["The learned potential PET-OMat, relaxations of a supercell with a vacancy (107 atoms, 1 defect position): 2.5 min on 16 vCPUs (Intel Xeon).", "r²SCAN relaxation in a fixed cell, 13 runs (9 k-points): from 69 s (107 atoms, 6 steps) to 9.2 min (107 atoms, spin-polarised, 19 steps) on 16 vCPUs, summing to 46 min.", "r²SCAN single point, 19 runs (107 atoms): from 48 s (12 k-points) to 2.4 min (12 k-points, spin-polarised) on 16 vCPUs, summing to 31 min.", "r²SCAN single point, 2 runs (18 atoms): 12 s (54 k-points) and 15 s (72 k-points) on 4 vCPUs (Intel Xeon).", "r²SCAN single point, with its SCF unconverged (107 atoms, 9 k-points, spin-polarised): 20 min on 16 vCPUs (AMD EPYC).", "r²SCAN single point (107 atoms, 9 k-points, spin-polarised): 18 min on 32 vCPUs (AMD EPYC).", "r²SCAN single point, 2 runs (107 atoms, 9 k-points, spin-polarised): 9.6 to 14 min each on 16 vCPUs (AMD EPYC).", "Together these used 42 vCPU-hours.", "Its runs, timed or not, include those on the perfect crystal, but not any shared ones behind its element's energy."]}}